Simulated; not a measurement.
{"formula": "CaS", "space_group": "Fm-3m", "property": "the optical frequencies, with the atoms that move in each", "method": {"name": "lattice dynamics at Γ, starting from the crystal as relaxed in AM05", "program": "VASP 6.6.1", "run_in": "AM05", "as_run": ["VASP calculated the vibrations at Γ from displacements in AM05, for the relaxed crystal."], "in_general": "The harmonic frequencies at the zone centre of the primitive cell are calculated in the ground state's own method and magnetic order, for a metal or an insulator. They leave out the longitudinal shift, anharmonicity and the rest of the zone, so they can't show that a crystal is stable. Against 15 or more crystals' measurements, r²SCAN's and HSE06's highest frequency was typically 2 or 3% off, more if soft. Our DFT code gives the force constants, or VASP the forces on displaced atoms, from which our own scripts take them. The scripts impose the crystal's symmetry and the acoustic sum rule, and find the modes."}, "notes": ["VASP calculated the vibrations at Γ from displacements in AM05, for the relaxed crystal."], "structure": {"cell": {"a": 5.65}, "sites": [["Ca", "4a", 0, 0, 0], ["S", "4b", 0.5, 0.5, 0.5]], "relaxed_in": "AM05", "starting_structure": "a measured one from the Crystallography Open Database"}, "values": {"lowest_optical_vibration_at_Γ_in_cm⁻¹": 223, "highest_vibration_at_Γ_without_the_longitudinal_shift_in_cm⁻¹": 223}, "notes_on_the_results": {"notes": ["Optical vibrations at Γ in cm⁻¹: 223 (×3). Its kinetic energy is 56% S and 44% Ca. In a polar crystal these are the transverse frequencies.", "Each element's frequency in cm⁻¹, if one of its atoms moved in every primitive cell, all in step, with the other atoms held, as a root mean square over sites and directions: Ca 149 and S 166. That leaves out the forces between an atom and its own copies, the nearest 4.0 Å away, so an atom that moved alone could be far faster. The root mean square of all the frequencies at Γ, with the three acoustic ones as zero, is 158 cm⁻¹."]}, "run_times": {"this_calculation": ["VASP, AM05 forces in one displaced cell for Γ phonons, 2 runs (2 atoms, 6×6×6 k-mesh): 10 to 14 s each on 16 vCPUs."]}}